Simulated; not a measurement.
{"formula": "MgSc4Se5", "space_group": "I4/m", "property": "optical response and colour of a metal", "method": {"name": "r²SCAN", "program": "dft", "known_error": "In our tests on 21 metals, its reflectance near 633 nm missed the measured one by 4 percentage points in the median, but by 19 to 28 in copper, TiN and AuAl₂, and in an earlier test by 38 in VN."}, "notes": ["The spectrum is that of independent particles, without local fields or spin–orbit coupling. The free electrons' damping isn't calculated, but taken as 0.1 eV. The transitions between bands are smeared by 0.1 eV, and their lifetimes, which would smooth peaks and dips, are left out.", "A reflectance is a flat surface's at normal incidence, and the colour is that of its mirror reflection in daylight. They and ε are means over polarisations. The film is free-standing and has that mean ε, and the sunlight is AM1.5G. The sphere is far smaller than the wavelength, and a value for a range is a mean over photon energy. The dip is the lowest clear local minimum from 390 to 750 nm, and its place is only rough.", "The lowest plasmon is taken as the first energy at which ε₁ rises through zero with an ε₂ under 2, or under 5 if that zero is sharp. The strongest peak of energy loss can lie far higher."], "structure": {"cell": {"a": 8.646, "c": 5.458}, "sites": [["Mg", "2a", 0, 0, 0], ["Sc", "8h", 0.1961, 0.3998, 0], ["Se", "2b", 0, 0, 0.5], ["Se", "8h", 0.098, 0.706, 0]], "relaxed_in": "r²SCAN", "starting_structure": "a calculated one from the Alexandria database"}, "values": {"unscreened_plasma_energy_of_free_electrons_eV": 4.0, "least_unscreened_plasma_energy_over_polarisations_eV": 3.46, "polarisation_of_plasmon_and_onset": "along c", "lowest_plasmon_eV": 2.22, "interband_onset_eV": null, "width_of_clear_window_above_plasmon_eV": 1.06, "reflectance_percent": {"450 nm": 8, "550 nm": 18, "633 nm": 53, "650 nm": 56}, "permittivity_at_633_nm": {"ε1": -2.4, "ε2": 2.2}, "dip_in_reflectance": {"wavelength_nm": 490, "reflectance_percent": 5}, "interband_ε2": {"0.5 eV": 58, "0.75 eV": 22, "1 eV": 9.5, "1.25 eV": 5.5, "1.5 eV": 3.8, "2 eV": 1.9, "3 eV": 0.71, "5 eV": 7.8}, "plasmonic_quality_−ε1/ε2_at_633_nm": 1.1, "colour_CIELAB": {"L*": 56, "a*": 35, "b*": 38, "C*": 52}, "sunlight_absorbed_by_an_opaque_piece_percent": 46, "daylight_through_a_10_nm_film_percent": 85, "width_of_hyperbolic_range_eV": 0.0, "absorption_of_a_small_sphere_in_water_um2_per_um3": {"400 to 700 nm": 26, "700 to 1350 nm": 17}, "mean_interband_ε2_from_800_to_2500_nm": 16}, "ground_state": {"method": "r²SCAN", "program": "dft", "energy_above_hull_meV_per_atom": 64, "magnetic_order": "none"}, "notes_on_the_results": {"notes": ["The free electrons' plasma energy is 4.00 eV (3.5 across c and 4.9 along c). The plasmon is given for light polarised along c, where the crystal conducts best. With the transitions between bands, the lowest plasmon lies at 2.22 eV, where that polarisation's ε₁ rises through zero and ε₂, with the free electrons' part, is 1.2. By axis, the lowest plasmons are: 2.28 eV across c and 2.22 eV along c.", "Up to 8 eV, the mean ε₂ of the transitions between bands has a local peak of 8.6 at 6.0 eV. For light polarised along c, the ε₂ of the transitions between bands is already over 1 at 0.3 eV, the lowest energy that is looked at, so no onset is given. But it falls under 1 higher up. Counting only energies below 5 eV, it stays there longest from 2.21 eV, and that stretch ends at 3.28 eV. It stays under 1 from the plasmon up to 3.28 eV, which is a clear window of 1.06 eV.", "At 633 nm, depending on the polarisation, it reflects 55% across c and 49% along c, a contrast of 5 points by the unrounded values.", "Between 0.5 and 5 eV, a small sphere of it in water absorbs with its most prominent peak at 1.92 eV, where its cross-section for each volume is 76 μm² per μm³ and ε is −3.0 + 2.5i for the polarisation that absorbs most. The sphere's plasmon needs ε₁ near −3.5 and a small ε₂.", "From 7.02 eV to 7.44 eV, ε₁ is negative for one polarisation and positive for another, and that is the widest of several such stretches. But to count as hyperbolic it has to be larger in size than ε₂ in both, and no such range is 0.05 eV wide. Within that stretch it comes nearest at 7.31 eV, where ε is −0.98 + 7.4i across c and 1.1 + 8.5i along c."]}, "run_times": {"this_property": ["r²SCAN single point with independent-particle optics (10 atoms, 320 k-points, 80-point k-mesh for the optics, 149 bands, k·p interpolation between the k-points): 62 s on 4 vCPUs (AMD EPYC)."]}}